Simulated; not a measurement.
{"formula": "Ca2LaIr", "space_group": "Amm2", "property": "one free layer's structure and bands, and the energy to peel it off the crystal", "method": {"name": "r²SCAN+rVV10", "program": "dft", "known_error": "In our tests its exfoliation energies lay within the wide scatter of measurements for three crystals and 35% under the one measurement for a fourth, and of gapless layers only graphene has been compared, whose work function it put 0.3 eV too low."}, "notes": ["The layer is polar, so its work functions are for its lower face and then its upper one, by the heights in its structure.", "The layer's values leave out spin–orbit coupling.", "The layer was relaxed with about 14 Å of vacuum between its images, keeping its symmetry, and wasn't tested for distortions or unstable vibrations. Its cell is converged to about 0.3% by its stress, with any steps made between relaxations in fixed cells.", "The space group and the ground state are the bulk crystal's, as are the sizes of the errors in the later notes, though their warnings about the method hold for the layer too."], "caution": "Some of these results are doubtful; see the notes after them.", "values": {"exfoliation_energy_meV_per_Å2": 60.4, "exfoliation_energy_meV_per_atom": 248, "layer_band_gap_eV": 0.0, "layer_states_at_fermi_level_per_eV_per_atom": 0.62, "layer_work_function_eV": [2.45, 2.53], "layer_step_in_vacuum_level_eV": 0.08, "layer_magnetic_order": "none", "layer_thickness_between_outermost_nuclei_Å": 5.23, "layer_strain_when_freed_percent": {"least": -1.0, "greatest": 0.6}, "layer_spacing_in_the_crystal_Å": 8.02, "shortest_contact_between_layers_Å": 3.96}, "structure": {"free_layer": {"layer_group_in_its_standard_setting": "pmm2", "cell": {"a": 3.844, "b": 4.244, "gamma": 90.0}, "columns": ["element", "x", "y", "height_Å"], "atoms": [["Ca", 0.0, 0.0, -2.615], ["Ca", 0.5, 0.0, 2.615], ["La", 0.0, 0.5, 0.117], ["Ir", 0.5, 0.0, -0.332]], "relaxed_in": "r²SCAN+rVV10"}, "bulk_crystal": {"cell": {"a": 3.823, "b": 4.288, "c": 16.044}, "sites": [["Ca", "2a", 0, 0, 0], ["Ca", "2b", 0.5, 0, 0.3301], ["La", "2a", 0, 0, 0.6741], ["Ir", "2b", 0.5, 0, 0.1473]], "relaxed_in": "r²SCAN+rVV10", "starting_structure": "a calculated one from the Alexandria database"}}, "ground_state": {"method": "r²SCAN+rVV10", "program": "dft", "energy_above_hull_meV_per_atom": 68, "magnetic_order": "none"}, "notes_on_the_results": {"notes": ["The shortest contact between the crystal's layers is Ca–Ca, which may be partly a chemical bond, unlike those in the van der Waals crystals of our tests.", "The remaining notes are on the crystal's structure and ground state.", "Another structure of this formula, one from OQMD in space group Cmcm, lies 61 meV per atom below the crystal."]}, "run_times": {"this_property": ["r²SCAN+rVV10 single point, 3 runs (4 atoms, 1,755 k-points): 23 to 44 s each on 16 vCPUs (Intel Xeon), summing to 1.7 min.", "r²SCAN+rVV10 single point, 4 runs (4 atoms, 195 k-points, cell with vacuum): from 12 s to 76 s (spin-polarised) on 4 vCPUs (AMD EPYC), summing to 2.9 min.", "r²SCAN+rVV10 relaxation in a fixed cell, 4 runs (4 atoms, 195 k-points, cell with vacuum): from 8 s (5 steps) to 25 s (3 steps) on 16 vCPUs, summing to 56 s.", "r²SCAN+rVV10 single point with band energies (4 atoms, 195 k-points, bands at 170 k-points, cell with vacuum): 9 s on 16 vCPUs (AMD EPYC).", "Together these used 56 vCPU-minutes."]}}